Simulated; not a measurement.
{"formula": "V12Zn3Ge", "space_group": "Pmmm", "property": "Bader charges", "method": {"name": "r²SCAN, with Bader's analysis of the density", "program": "our DFT code", "known_error": "In our tests on over 100 crystals, our DFT code's and VASP's mean charges of an element differed by 0.01 e in the median, and by about 0.3 e at most, in perchlorates, where our DFT code's match a calculation with all the electrons."}, "notes": ["Sites are numbered by element in the order of the structure's list, and are given only where an element's atoms differ by 0.05 e or more.", "A Bader charge is not an oxidation state: in a salt it's usually smaller, and in an alloy it also counts how the atoms share the space.", "Our own script averages the atoms' charges, and gives any maximum of the density on a bond between two like atoms of a non-metal or metalloid to those atoms.", "Electrons between the atoms, as in an electride, count as an atom's unless the density has a maximum there.", "The remaining notes are on the crystal's structure and ground state.", "r²SCAN can give a metal moments that are too large, or that the real one lacks, and can choose the wrong order."], "caution": "The crystal's structure or ground state is in some doubt; see the notes after the results.", "values": {"mean_charges_e": {"V": 0.39, "Zn": -1.09, "Ge": -1.45}, "charges_of_unlike_sites_e": {"V1": 0.35, "V2": 0.43, "V3": 0.38, "V4": 0.41, "V5": 0.39}, "mean_basin_volumes_Å3": {"V": 12.6, "Zn": 16.4, "Ge": 19.1}}, "structure": {"cell": {"a": 4.79, "b": 4.789, "c": 9.586}, "sites": [["V", "2m", 0, 0.2522, 0], ["V", "2n", 0, 0.2506, 0.5], ["V", "2s", 0.5, 0, 0.1243], ["V", "2s", 0.5, 0, 0.3732], ["V", "4x", 0.2501, 0.5, 0.2504], ["Zn", "1f", 0.5, 0.5, 0], ["Zn", "2q", 0, 0, 0.2506], ["Ge", "1h", 0.5, 0.5, 0.5]], "relaxed_in": "r²SCAN", "starting_structure": "a calculated one from the Alexandria database"}, "ground_state": {"method": "r²SCAN", "program": "our DFT code", "energy_above_hull_meV_per_atom": 36, "magnetic_order": "antiferromagnetic"}, "notes_on_the_results": {"notes": ["The remaining notes are on the crystal's structure and ground state.", "In its magnetic order, a distortion strains the crystal by up to 0.7% and shifts atoms by up to 0.07 Å, which is averaged out in the structure that is given."]}, "run_times": {"this_property": ["Our DFT code, r²SCAN single point with Bader charges (16 atoms, 448 k-points, spin-polarised): 7.0 min on 16 vCPUs (AMD EPYC)."]}}